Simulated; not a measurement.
{"formula": "CuWO4", "space_group": "P-1", "property": "electronic permittivity and Born charges", "method": {"name": "HSE06 perturbation theory, with the ions held, on the structure from r²SCAN, in its magnetic order", "program": "dft", "known_error": "In our tests of HSE06 on 15 magnetic insulators, beside four in which it gave no value or didn't finish, the electronic permittivity was typically 6% from the measured one, and no crystal's mean error was much over 10%, except in two compounds of Eu, whose values were 20 and 51% too high."}, "notes": ["The indices and the reflectance, at normal incidence, hold well below the gap and above the vibrations, and the polarisability is by Clausius and Mossotti's relation. A single permittivity is a mean over directions, and the single index and the reflectance follow from the mean electronic permittivity. The principal indices are listed lowest first, and the birefringence is their spread.", "Tensors have x along a and y in the plane of a and b, and a Born tensor is that of the atom at its site's listed position, with a row for each direction of the field. An element's sites are numbered in the structure's order.", "The structure's stability wasn't tested in HSE06.", "The values leave out spin–orbit coupling.", "The remaining notes are on the crystal's structure and ground state.", "A crystal with this formula and space group has been made, but this one began from another, predicted structure, and needn't have the same arrangement of atoms.", "r²SCAN can choose the wrong magnetic order, or give one to a crystal that really has none."], "caution": "Some of these results are doubtful; see the notes after them.", "values": {"electronic_permittivity": 4.31, "refractive_index": 2.08, "principal_refractive_indices": [1.964, 2.075, 2.183], "birefringence": 0.219, "reflectance_below_the_gap": 0.122, "electronic_polarisability_Å3_per_formula_unit": 9.13, "electronic_permittivity_tensor": [[4.05, 0.23, -0.16], [0.23, 4.67, 0.16], [-0.16, 0.16, 4.2]], "born_charges_e": [{"site": "Cu", "mean": 2.44, "tensor": [[1.73, 0.51, -0.48], [0.21, 3.04, 0.48], [0.04, 0.23, 2.55]]}, {"site": "W", "mean": 5.66, "tensor": [[6.19, 0.02, -0.06], [0.46, 5.65, -0.33], [-0.59, 0.25, 5.15]]}, {"site": "O1", "mean": -2.05, "tensor": [[-2.77, -1.18, 0.59], [-1.4, -2.15, 0.07], [0.42, -0.11, -1.23]]}, {"site": "O2", "mean": -1.92, "tensor": [[-1.42, 0.74, 0.26], [0.86, -3.24, -0.54], [0.01, -0.48, -1.09]]}, {"site": "O3", "mean": -1.86, "tensor": [[-1.02, 0.06, 0.66], [0.06, -0.76, -0.38], [0.87, -0.56, -3.81]]}, {"site": "O4", "mean": -2.27, "tensor": [[-2.7, -0.14, -0.96], [-0.19, -2.54, 0.68], [-0.75, 0.67, -1.57]]}]}, "measured": ["Measured: electronic permittivity 4.5 (along c, fit to index dispersion from interference fringes)."], "structure": {"cell": {"a": 5.166, "b": 5.401, "c": 5.785, "alpha": 113.82, "beta": 91.98, "gamma": 97.29}, "sites": [["Cu", "2i", 0.2365, 0.0452, 0.1507], ["W", "2i", 0.2403, 0.4574, 0.8057], ["O", "2i", 0.086, 0.7248, 0.2054], ["O", "2i", 0.1637, 0.774, 0.7983], ["O", "2i", 0.3282, 0.2667, 0.5035], ["O", "2i", 0.3986, 0.3105, 0.0307]], "relaxed_in": "r²SCAN", "starting_structure": "a calculated one from the Open Quantum Materials Database"}, "ground_state": {"method": "r²SCAN", "program": "dft", "energy_above_hull_meV_per_atom": 46, "magnetic_order": "antiferromagnetic"}, "notes_on_the_results": {"notes": ["Where the gap without exact exchange is narrow or closed, as it is here, HSE06's electronic permittivity can be far off.", "The remaining notes are on the crystal's structure and ground state.", "Another structure of this formula, a measured one (COD 2101692) in space group P-1 too but with its atoms arranged differently, lies 41 meV per atom below the crystal.", "Without a U, the gap in r²SCAN of a compound with moments on an open d shell can be several times too narrow."]}, "run_times": {"this_property": ["HSE06 single point (24 atoms, 18 k-points, spin-polarised): 42 s on 16 vCPUs (AMD EPYC).", "HSE06 DFPT permittivity and Born charges with their ground state (24 atoms, 18 k-points, spin-polarised): 18 min on 32 vCPUs (AMD EPYC).", "Together these used 9.7 vCPU-hours."]}}